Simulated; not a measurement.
{"fragment": "cyclo[CH2CH2CH2CH2CH2CH2CHCH]", "formula": "C8H14", "face": "η₂-CuAl(001)", "about": "Part of a network of reactions for the thermal atomic layer deposition of CuAl on itself. The slab was cut from the crystal at rev-vdW-DF2's lattice (a = 12.064, b = 4.085, c = 6.914 Å), and is 11.3 Å thick, with its lowest 70% of atoms held and Al and Cu outermost. That cell is monoclinic, with β = 124.9°. In rev-vdW-DF2 it had the lowest surface energy of 43 endings of 6 low-index faces that aren't polar, each in its smallest cell, at chemical potentials midway between those of the film's equilibria with its two neighbouring solids. In rev-vdW-DF2's tests of this slab with Cl, CO and an adatom, a finer k-mesh than the energies' moved an energy of adsorption by up to 0.02 eV (1.6%), a wider cell (where the site was the same) by 0.01 eV (1.1%), and more held layers by 0.05 eV (3.6%), where the percentages are of those energies' mean size. The film is taken to be this form of the crystal, though it may grow in another, or be amorphous.", "method": "Plane-wave PAW DFT. rev-vdW-DF2 made the structures and vibrations, from starts that learned potentials proposed, and r²SCAN+rVV10, optB88-vdW and RPBE are single points on those structures. optB88-vdW is close kin to rev-vdW-DF2, so their agreement shows little, and RPBE has no dispersion, so it binds large fragments too weakly. A star marks what is adsorbed. Each fragment is alone in its cell on a clean face, where a film that grows is crowded and rough. Energies are electronic, with no zero-point energy unless they say so. The slab is Al60Cu55, with its lowest 80 atoms held, in a cell of 1.23 nm² by 30 Å, with a dipole correction. Its k-mesh is 2×2 shifted for structures and 3×3 shifted for energies, which are extrapolated from a Gaussian smearing of 0.2 eV. Each energy had a search for lower electronic states. rev-vdW-DF2's also tested for a magnet, and the other methods have spin only where it found one. Free molecules and solids were relaxed in rev-vdW-DF2 too, in cells and meshes of their own, and each method has one cutoff for them and the slab. Atoms count as bonded within 1.22 times the sum of their covalent radii plus 0.1 Å, and hollows of different stacking aren't told apart. Wavenumbers are with the slab held still, so by the reduced mass the stretch of a bond to one of its atoms is too low, by up to about half where that atom is much the lighter.", "search": "The learned potential PET-MAD relaxed 112 starts, which were made by docking it at random sites. It then tried 96 changes to the lowest. Another learned potential relaxed 144 more starts. DFT relaxed 4 of the proposed structures.", "known_errors": ["Against 9 binding energies of H, O and small molecules on Ru, Rh and Ir, derived from measurements, the mean absolute error was 0.33 eV (29% of the mean size) in rev-vdW-DF2, 0.49 (43%) in r²SCAN+rVV10, 0.33 (29%) in optB88-vdW and 0.29 (25%) in RPBE. In rev-vdW-DF2, all of them were too strong. RPBE's error is mostly that of NH₃ and two alkanes, which it binds too weakly or not at all. In rev-vdW-DF2, 7 differences between them of over 0.2 eV (0.61 on average) were 25% off, and 100% had the right sign. So rev-vdW-DF2 missed our pass mark (0.2 eV and 25%, with differences under 50% off and 85% right in sign). Trends between faces are barely tested. No measured case had a halogen, a precursor or a large ligand, or was on Mo or a compound.", "A random 75 early fragments were searched again, about three times as hard and from another seed. In rev-vdW-DF2 that found a state over 0.1 eV lower (3% of a mean formation energy) in 6 of them, by at most 0.8 eV. The larger ones among them had had about 50 to 65 starts on PET-MAD, where later ones have 112."], "adsorption_energy_eV": {"reaction": "cyclo[CH2CH2CH2CH2CH2CH2CHCH](g) → cyclo[CH2CH2CH2CH2CH2CH2CHCH]*", "rev-vdW-DF2": -1.38, "r²SCAN+rVV10": -1.35, "optB88-vdW": -1.53, "RPBE": -0.29, "range": "1.24 eV, 109% of their mean size (0.18 eV without RPBE)", "signs": "agree"}, "formation_energy_eV": {"reaction": "8 CH4(g) → cyclo[CH2CH2CH2CH2CH2CH2CHCH]* + 9 H2(g)", "rev-vdW-DF2": 5.48, "r²SCAN+rVV10": 6.38, "optB88-vdW": 5.29, "RPBE": 7.78, "range": "2.49 eV, 40% of their mean size (1.09 eV without RPBE)", "signs": "agree"}, "desorption": {"about": "Whole, by detailed balance with an ideal gas, assuming that every collision sticks with no barrier, on 15 sites a nm². It may react sooner. The adsorbate's atoms vibrate harmonically on a rigid slab, with imaginary modes and those under 50 cm⁻¹ raised to that, which understates the entropy of what is loosely bound.", "°C": [200, 300, 400], "rev-vdW-DF2_zero_point_change_on_adsorbing_eV": -0.04, "free_energy_of_adsorption_at_10_Pa_eV": {"rev-vdW-DF2": [-0.02, 0.27, 0.55], "r²SCAN+rVV10": [0.01, 0.3, 0.58], "optB88-vdW": [-0.17, 0.12, 0.4]}, "log10_rate_constant_per_s": {"rev-vdW-DF2": [3.7, 6.2, 7.9], "r²SCAN+rVV10": [4.0, 6.5, 8.2], "optB88-vdW": [2.1, 4.9, 6.8], "range": [1.9, 1.6, 1.4]}, "unbound_at_this_structure_or_too_weakly_bound_for_a_rate_in": ["RPBE"]}, "in_rev-vdW-DF2": {"bonded": "C to 1 Al (×2)", "bonds_to_the_slab_Å": {"C1–Al(s)": [2.04], "C3–Al(s)": [2.04]}, "own_bonds_Å": {"C1–C3": 1.54, "C3–C5": 1.53, "C5–C8": 1.54, "C8–C11": 1.54, "C11–C14": 1.54, "C14–C17": 1.54, "C1–C20": 1.53, "C17–C20": 1.54}, "bader_charge_e": -1.31, "bader_charges_e": {"C1": -0.58, "C3": -0.58, "C5": 0.05, "C8": 0.04, "C11": 0.05, "C14": 0.05, "C17": 0.05, "C20": 0.05}, "work_function_eV": {"clean": 4.09, "with_it": 4.05}, "largest_move_of_a_slab_atom_Å": 0.54, "wavenumbers_cm-1": "41 64 71 124 136 163 193 235 313 323 346 353 451 469 524 643 705 746 763 819 825 874 899 938 959 982 989 1045 1058 1067 1079 1099 1114 1188 1192 1203 1229 1260 1266 1281 1303 1311 1322 1326 1335 1341 1379 1388 1428 1429 1437 1442 2713 2749 2882 2892 2907 2907 2912 2913 2918 2921 2947 2950 2951 2961", "poses_and_their_eV_above_it_on_the_structures_mesh": [["C to 1 Al (×2)", 0.0], ["C to 1 Al (×2)", 0.07]], "structure_Å": "C1 0.00 0.00 2.09; H2 -0.74 -0.59 2.66; C3 -0.44 1.48 2.08; H4 0.35 2.08 2.56; C5 -1.73 1.74 2.85; H6 -2.61 1.37 2.27; H7 -1.89 2.83 2.94; C8 -1.83 1.11 4.25; H9 -2.00 0.02 4.16; H10 -2.74 1.51 4.73; C11 -0.63 1.35 5.19; H12 -0.22 2.36 5.01; H13 -1.02 1.36 6.22; C14 0.53 0.33 5.16; H15 1.03 0.39 6.14; H16 0.11 -0.69 5.11; C17 1.61 0.49 4.08; H18 1.78 1.57 3.91; H19 2.57 0.11 4.48; C20 1.36 -0.23 2.75; H21 2.18 0.10 2.05; H22 1.53 -1.31 2.89; Al(s) -0.14 -0.96 0.30; Al(s) -0.42 2.38 0.25"}, "run_times": ["a search for a fragment's poses with the learned potential PET-MAD (137 atoms): 1,094 s on 16 vCPUs (AMD EPYC).", "relaxations with a learned potential, and not DFT (137 atoms): 27 s on one shared H100.", "rev-vdW-DF2 relaxation of a slab, 5 runs (115 to 137 atoms): 109 to 483 s each on 16 vCPUs (AMD EPYC, Intel Xeon).", "rev-vdW-DF2 single point on a slab, with a search for lower electronic states, 3 runs (115 to 137 atoms): 36 to 1,246 s each on 16 vCPUs (AMD EPYC, Intel Xeon).", "r²SCAN+rVV10 single point on a slab, with a search for lower electronic states, 2 runs (115 to 137 atoms): 228 to 527 s each on 16 vCPUs (AMD EPYC, Intel Xeon).", "optB88-vdW single point on a slab, with a search for lower electronic states, 2 runs (115 to 137 atoms): 99 to 135 s each on 16 vCPUs (AMD EPYC, Intel Xeon).", "RPBE single point on a slab, with a search for lower electronic states, 2 runs (115 to 137 atoms): 50 to 85 s each on 16 vCPUs (AMD EPYC).", "rev-vdW-DF2 force constants of an adsorbate by finite differences in the DFT code, 4 runs (137 atoms): 649 to 1,672 s each on 16 vCPUs (AMD EPYC, Intel Xeon)."]}